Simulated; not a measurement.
{"formula": "C6H10N4O6", "space_group": "C2/c", "property": "refractive index and optical absorption", "method": {"name": "r²SCAN+rVV10 by independent particles, moved to HSE06's gap, without excitons, local fields, phonons or spin–orbit coupling", "program": "dft", "known_error": "In our tests on three crystals of molecules or rare-gas atoms the refractive index was 6 to 9% too high, partly because their relaxed cells are denser than the measured ones."}, "notes": ["Local fields, which are strong in a molecule or a molecular ion, would lower the index most along its bonds, and can halve the birefringence, though they hardly changed a carbonate's.", "The nitrate ion also absorbs light near 4.1 eV, by an excitation within the ion, which a band gap leaves out (in water at 303 nm: Holliman et al., 2017, Sci. Rep. 7, 11105).", "The onsets rest on HSE06's gap, which is too narrow in such crystals, and leave out excitons, which lower a real edge and so take back much of that error, or reverse it. In our two tests, that gap lay 0.3 and 0.4 eV above the measured edge of absorption.", "Coordinates of k are in the reciprocal axes of the conventional cell.", "The remaining notes are on the crystal's structure and ground state.", "In a crystal of molecules, the gap in r²SCAN+rVV10 was typically 35 to 45% narrower than by G₀W₀ in our tests."], "structure": {"cell": {"a": 15.716, "b": 9.587, "c": 7.029, "beta": 114.22}, "sites": [["C", "4e", 0, 0.0396, 0.25], ["C", "4e", 0, 0.3301, 0.25], ["C", "8f", 0.0666, 0.2557, 0.4114], ["C", "8f", 0.0683, 0.1112, 0.4133], ["H", "4e", 0, 0.443, 0.25], ["H", "4e", 0, 0.9267, 0.25], ["H", "8f", 0.1217, 0.0552, 0.54], ["H", "8f", 0.1198, 0.34, 0.7118], ["H", "8f", 0.1423, 0.4337, 0.5387], ["H", "8f", 0.2006, 0.2817, 0.6336], ["O", "8f", 0.1119, 0.388, 0.9427], ["O", "8f", 0.1732, 0.1825, 0.0343], ["O", "8f", 0.2091, 0.3497, 0.2627], ["N", "8f", 0.1367, 0.3322, 0.5829], ["N", "8f", 0.1652, 0.3045, 0.081]], "relaxed_in": "r²SCAN+rVV10", "starting_structure": "a measured one from the Crystallography Open Database"}, "values": {"refractive_index_at_long_wavelengths": 1.68, "electronic_permittivity": 2.81, "refractive_index_at_589_nm": 1.71, "refractive_index_at_589_nm_by_polarisation": {"at 21° from a": 1.46, "along b": 1.81, "at 45° from c": 1.82}, "birefringence_at_long_wavelengths": 0.327, "birefringence_at_589_nm": 0.356, "abbe_number": 31, "onset_of_direct_absorption_at_1_per_μm_eV": 5.2, "onset_above_band_gap_eV": 0.09, "onset_of_direct_absorption_at_10_per_μm_eV": 5.68, "direct_absorption_at_589_nm_per_μm": 0, "efficiency_of_an_ideal_solar_cell_0.5_μm_thick_by_direct_absorption_percent": 0.0}, "ground_state": {"method": "r²SCAN+rVV10", "program": "dft", "energy_above_hull_meV_per_atom": 442, "magnetic_order": "none"}, "notes_on_the_results": {"notes": ["Every transition is moved up by 1.08 eV, which makes the least direct gap 5.17 eV, as in HSE06. The band gap in HSE06 is 5.11 eV, and without phonons nothing is absorbed between the two.", "The transition across r²SCAN+rVV10's least direct gap, at a point near k = (0.78, 0.05, −0.56), is weak: its Kane energy 2|p|²/m is 0.04 eV, as a mean over polarisations. The first transition at that point whose mean Kane energy is 1 eV or more lies 0.91 eV higher.", "Some polarisation reaches 1 per μm at 5.17 eV, and at 5.51 eV all of them do, a spread of 0.33 eV. The first polarisation lies along b and the last at 15° from a, 90° apart.", "Up to 12 eV, the mean ε₂, smoothed by 0.1 eV, has a peak of 8.8 at 6.8 eV."]}, "run_times": {"this_property": ["HSE06 single point with band energies (52 atoms, 12 k-points, bands at 6 k-points): 25 s on 16 vCPUs (AMD EPYC).", "r²SCAN+rVV10 single point with independent-particle optics (52 atoms, 32 k-points, 16-point k-mesh for the optics, 211 bands, k·p interpolation between the k-points): 30 s on 16 vCPUs (AMD EPYC).", "r²SCAN+rVV10 single point with independent-particle optics (52 atoms, 32 k-points, 1 k-point for the optics, 77 empty bands): 28 s on 16 vCPUs (AMD EPYC).", "Together these used 22 vCPU-minutes."]}}